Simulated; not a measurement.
{"formula": "CaMg2As2", "space_group": "P-3m1", "property": "point defect", "of": {"defect": "Mg on Ca's site"}, "method": {"name": "r²SCAN supercell at one k-point, searched from several starting structures in PBEsol, corrected for its size, and set against HSE06's band edges", "program": "VASP 6.6.1, with our DFT code for the band edges and the permittivity, and pydefect 0.10.1 for the correction"}, "notes": ["Charges from +2 to −2 were calculated, in a supercell of 50 atoms whose images lie 10.4 Å apart. There, at one mean-value k-point, away from Γ, VASP relaxed 13 defect structures with PBEsol, and then, with r²SCAN, the best at each charge that the defect held. A relaxation stops, often at its first step in the second functional, once it is predicted to gain under 4 meV more in the first or 8 meV in the second, and that gain is counted. One that runs out of steps may have up to 50 meV left. The size correction (after Kumagai and Oba) uses a static permittivity of 13.2 to 15.6 by axis.", "An electron that might trap itself beside it wasn't sought. Only the nearest neighbours are listed, so longer bonds may be left out.", "The remaining notes are on the crystal's structure and ground state.", "The gap in r²SCAN is typically 20 to 30% too narrow, by our tests."], "structure": {"cell": {"a": 4.347, "c": 7.117}, "sites": [["Ca", "1a", 0, 0, 0], ["Mg", "2d", "1/3", "2/3", 0.3662], ["As", "2d", "1/3", "2/3", 0.7492]], "relaxed_in": "r²SCAN", "starting_structure": "a measured one from the Crystallography Open Database"}, "values": {"host_band_gap_eV": 1.91, "stable_charges": [0], "transition_levels": [], "formation_energy_with_fermi_level_at_valence_band_top_eV": {"0": 0.35}, "formation_energy_with_fermi_level_in_mid_gap_eV": 0.35, "growth_for_these_energies": {"favours_the_defect": "most", "chemical_potentials_from_elements_at_0_K_eV": {"Mg": 0.0, "Ca": -1.72}, "in_equilibrium_with": ["solid Mg₃As₂ from the Materials Project"]}, "opposite_growth": {"chemical_potentials_from_elements_at_0_K_eV": {"Mg": 0.0, "Ca": -0.65}, "in_equilibrium_with": ["solid Ca₂MgAs₂ from OQMD"], "adds_to_formation_energy_eV": 1.07}}, "ground_state": {"method": "r²SCAN", "program": "our DFT code", "energy_above_hull_meV_per_atom": 0, "magnetic_order": "none"}, "notes_on_the_results": {"notes": ["Aligned by the mean electrostatic potential, HSE06's valence-band top lies 0.21 eV below r²SCAN's, and its conduction-band bottom 0.04 eV above r²SCAN's, whose gap is 1.66 eV with the supercell's settings. Unless it is said below, a deep level stays put while those edges move, so its depth changes by that edge's shift.", "The defect is neutral at every Fermi level, with no level in the gap.", "At a charge of 0, it has 6 As at 3.01 to 3.04 Å and 6 Mg at 3.60 Å, where Ca had 6 As at 3.08 Å and 6 Mg at 3.62 Å."], "on_the_method": {"known_error": "This sort of defect wasn't checked systematically, but donors' levels deeper than 0.1 eV were 0.4 eV from measured ones on average, and anion vacancies' 0.6 eV; formation energies were 0.5 eV off for Schottky and Frenkel pairs, nearly all in halides, and a like calculation of neutral oxygen vacancies was 0.8 eV off."}}, "run_times": {"this_property": ["Our DFT code, r²SCAN single point (5 atoms, 108 k-points): 4 s on 4 vCPUs (AMD EPYC).", "Our DFT code, HSE06 single point with band energies (5 atoms, 108 k-points, bands at 2 k-points): 23 s on 16 vCPUs (AMD EPYC).", "Our DFT code, r²SCAN single point with band energies (5 atoms, 196 k-points, bands at 4 k-points): 5 s on 4 vCPUs (AMD EPYC).", "Our DFT code, r²SCAN DFPT Γ-point phonons, permittivity and Born charges with their ground state (5 atoms, 144 k-points, 405-point k-mesh for the density and further k-points of its own for the field's response): 19 s on 16 vCPUs (AMD EPYC).", "pydefect, finite-size charge corrections, 11 runs: 2 to 3 s each on 4 vCPUs (AMD EPYC), summing to 24 s.", "Its runs, timed or not, include those on the perfect crystal, and any on an element, but not those behind its hull of competing phases."]}}